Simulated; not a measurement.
{"formula": "La3AsS6", "space_group": "Cmc2_1", "property": "electronic permittivity and Born charges", "method": {"name": "HSE06 perturbation theory, with the ions held, on the structure from r²SCAN+rVV10", "program": "dft", "known_error": "In our tests of HSE06 on 19 crystals without moments, the electronic permittivity was typically 2% from the measured one, and at worst 35% too low."}, "notes": ["Those differ slightly, which adds to the error of any difference between the runs, and can by itself fail a check.", "The indices and the reflectance, at normal incidence, hold well below the gap and above the vibrations, and the polarisability is by Clausius and Mossotti's relation. A single permittivity is a mean over directions, and the single index and the reflectance follow from the mean electronic permittivity. The principal indices are listed lowest first, and the birefringence is their spread.", "Tensors have x along a and y in the plane of a and b, and a Born tensor is that of the atom at its site's listed position, with a row for each direction of the field. An element's sites are numbered in the structure's order.", "The structure's stability wasn't tested in HSE06.", "The remaining notes are on the crystal's structure and ground state.", "The gap in r²SCAN+rVV10 is typically 20 to 30% too narrow, by our tests."], "caution": "Some of these results are doubtful; see the notes after them.", "values": {"electronic_permittivity": 5.74, "refractive_index": 2.4, "principal_refractive_indices": [2.385, 2.395, 2.408], "birefringence": 0.023, "reflectance_below_the_gap": 0.169, "electronic_polarisability_Å3_per_formula_unit": 39.5, "electronic_permittivity_tensor": [[5.69, 0, 0], [0, 5.74, 0], [0, 0, 5.8]], "born_charges_e": [{"site": "La1", "mean": 3.96, "tensor": [[3.31, 0, 0], [0, 4.57, -0.07], [0, 0.13, 4.0]]}, {"site": "La2", "mean": 4.02, "tensor": [[4.5, 0.68, 0.47], [0.38, 3.65, -0.02], [0.26, -0.08, 3.9]]}, {"site": "As", "mean": 2.39, "tensor": [[2.37, 0, 0], [0, 2.39, 0.06], [0, 0.27, 2.42]]}, {"site": "S1", "mean": -2.86, "tensor": [[-2.73, 0, 0], [0, -3.11, -0.36], [0, -0.04, -2.74]]}, {"site": "S2", "mean": -2.23, "tensor": [[-1.98, 0, 0], [0, -2.37, -0.2], [0, -0.2, -2.35]]}, {"site": "S3", "mean": -1.99, "tensor": [[-2.18, 0.74, -0.24], [0.73, -2.1, -0.03], [-0.04, -0.02, -1.7]]}, {"site": "S4", "mean": -2.65, "tensor": [[-2.81, -0.11, -0.25], [-0.06, -2.29, -0.08], [-0.04, -0.11, -2.86]]}]}, "structure": {"cell": {"a": 11.015, "b": 13.647, "c": 7.196}, "sites": [["La", "4a", 0, 0.103, 0], ["La", "8b", 0.1879, 0.3976, 0.0655], ["As", "4a", 0, 0.3217, 0.6349], ["S", "4a", 0, 0.2792, 0.2089], ["S", "4a", 0, 0.4722, 0.7977], ["S", "8b", 0.1586, 0.2445, 0.7728], ["S", "8b", 0.1621, 0.0202, 0.2825]], "relaxed_in": "r²SCAN+rVV10", "starting_structure": "a calculated one from the Alexandria database"}, "ground_state": {"method": "r²SCAN+rVV10", "program": "dft", "energy_above_hull_meV_per_atom": 69, "magnetic_order": "none"}, "notes_on_the_results": {"notes": ["The field's k-mesh was a little too coarse. So HSE06's response is corrected by two thirds of the change that r²SCAN shows from that mesh to a converged one, since HSE06's electronic permittivity changed by about that share in our tests. Uncorrected, the mean electronic permittivity is 5.57."]}, "run_times": {"this_property": ["HSE06 single point (20 atoms, 8 k-points): 48 s on 16 vCPUs (Intel Xeon).", "HSE06 DFPT permittivity and Born charges with their ground state (20 atoms, 8 k-points): 13 min on 32 vCPUs (Intel Xeon).", "r²SCAN DFPT permittivity and Born charges with their ground state (20 atoms, 8 k-points): 89 s on 16 vCPUs (Intel Xeon).", "r²SCAN DFPT permittivity and Born charges with their ground state (20 atoms, 36 k-points, further k-points of its own for the field's response): 2.6 min on 4 vCPUs (Intel Xeon Platinum 8488C).", "Together these used 7.8 vCPU-hours."]}}